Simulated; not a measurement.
{"formula": "KSO2Br", "space_group": "Pmmn", "property": "relaxed structure and formation energy", "method": {"name": "r²SCAN+rVV10", "program": "dft"}, "notes": ["A learned potential took the relaxation's first steps, and DFT finished it. No distortion of lower symmetry was looked for, except any that an order of spins or orbitals brings, so the crystal may be unstable against one.", "The hull is built from a list of measured and predicted phases of these elements, in the same method. Most of those were relaxed by a learned potential and then loosely by DFT, which in a few left the potential's cell as it was.", "The formation energy is relative to bcc K, orthorhombic S₈, solid Br₂ and O₂ molecules.", "Our list of phases has no other structure of this formula, so none was compared.", "The gap in r²SCAN+rVV10 is typically 20 to 30% too narrow, by our tests."], "caution": "Some of these results are doubtful; see the notes after them.", "values": {"formation_energy_eV_per_atom": -1.467, "energy_above_hull_meV_per_atom": 50, "cohesive_energy_eV_per_atom": 3.7, "band_gap_eV": 1.97, "gap_is_direct": false, "least_direct_gap_eV": 1.99, "density_g_per_cm3": 2.79, "volume_Å3_per_atom": 21.77, "magnetic_order": "none", "dimensions_of_bonding": 3, "is_polar": false, "nearest_neighbours_Å": {"S–O": 1.47, "S–Br": 2.84, "K–O": 2.85}, "neighbours": {"K": "6 O (2 at 2.85 and 4 at 3.13 Å), 4 Br (2 at 3.22 and 2 at 3.80 Å) and 6 S (1 at 3.40, 1 at 3.83 and 4 at 3.91 Å)", "S": "2 O at 1.47 Å (112° apart), 2 Br at 2.84 Å and 6 K (1 at 3.40, 1 at 3.83 and 4 at 3.91 Å)", "Br": "2 S at 2.84 Å (135° apart) and 4 K (2 at 3.22 and 2 at 3.80 Å)", "O": "1 S at 1.47 Å and 3 K (1 at 2.85 and 2 at 3.13 Å)"}, "lowest_mixture_of_other_formulas": [{"formula": "K2S2O7", "space_group": "C2/c", "share_of_atoms": 0.629, "formation_energy_eV_per_atom": -1.855, "structure_is_from": "the Materials Project"}, {"formula": "S2Br2", "space_group": "Aea2", "share_of_atoms": 0.171, "formation_energy_eV_per_atom": -0.05, "structure_is_from": "the Materials Project"}, {"formula": "KBr", "space_group": "Fm-3m", "share_of_atoms": 0.143, "formation_energy_eV_per_atom": -1.979, "structure_is_from": "the Materials Project"}, {"formula": "KBr3", "space_group": "Pnma", "share_of_atoms": 0.057, "formation_energy_eV_per_atom": -1.036, "structure_is_by_analogy": true}], "energy_above_that_mixture_meV_per_atom": 50}, "structure": {"origin_choice": 2, "cell": {"a": 5.247, "b": 5.739, "c": 7.229}, "sites": [["K", "2a", 0.25, 0.25, 0.2086], ["S", "2a", 0.25, 0.25, 0.7385], ["Br", "2b", 0.25, 0.75, 0.412], ["O", "4e", 0.25, 0.0383, 0.8522]], "relaxed_in": "r²SCAN+rVV10", "before_relaxation": {"source": "a calculated one, made by putting other elements into a structure from the Materials Project or the Crystallography Open Database and relaxing it with the learned potential PET-OMat", "space_group": "P2_1/m", "cell": {"a": 5.921, "b": 6.081, "c": 7.917, "beta": 107.43}, "sites": [["K", "2e", 0.0826, 0.25, 0.3045], ["S", "2e", 0.328, 0.25, 0.7742], ["Br", "2e", 0.798, 0.25, 0.8566], ["O", "4f", 0.2688, 0.0488, 0.6658]]}}, "notes_on_the_results": {"notes": ["The crystal's relaxation moved far from the starting structure.", "The crystal's relaxation began in space group P2_1/m with 10 atoms in the primitive cell, and ended within 0.03 Å of the higher symmetry of space group Pmmn.", "Through its 2 Br and 2 O, S shares corners with 2 S (S–Br–S 135°). That count leaves out K.", "No moments survive from a start with parallel spins.", "The band gap is indirect, from the zone-boundary point k = (0.5, 0.5, 0.5) to the zone-boundary point k = (0.5, 0, 0.5). The least direct gap lies at a point near k = (0.47, 0.03, 0.03). Here k is in the reciprocal axes of the conventional cell."], "on_the_method": {"known_error": "On compounds with a large volume per atom in our tests, it missed measured formation enthalpies by 0.06 eV per atom and volumes by 1.7% on average. Its competing phases and elements may have used any of our builds. Put on one zero, their energies agreed within 0.13 meV per atom in nine of ten, but about one magnetic run in fifty ended in another state."}}, "run_times": {"relaxation_and_ground_state": ["r²SCAN+rVV10 single point (10 atoms, 36 k-points, spin-polarised): 9 s on 4 vCPUs (Intel Xeon).", "r²SCAN+rVV10 relaxation, 3 runs (10 atoms): from 6 s (200 k-points, 2 steps) to 40 s (36 k-points, 15 steps) on 16 vCPUs, summing to 53 s.", "r²SCAN+rVV10 single point with band energies (10 atoms, 48 k-points, bands at 100 k-points): 5 s on 16 vCPUs (AMD EPYC).", "r²SCAN+rVV10 single point with band energies, 2 runs (10 atoms, 48 k-points): 8 s (bands at 10 k-points) and 21 s (bands at 35 k-points) on 4 vCPUs (Intel Xeon).", "Together these used 18 vCPU-minutes."]}}